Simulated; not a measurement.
{"formula": "Cs2KNpO5", "space_group": "Immm", "property": "band gap", "method": {"name": "HSE06, without phonons or spin–orbit coupling, but for the values that name the coupling", "program": "dft", "known_error": "In our three tests on gaps that end in an empty f level, HSE06 without spin–orbit coupling lay 0 to 1.1 eV above the measured optical gap."}, "notes": ["HSE06's band edges were sought on its k-mesh, at points where the ground state's bands lie at or near their edges, and where its own levels pointed to a narrower gap. So a place that symmetry doesn't fix is usually taken from those bands, and is only rough.", "The change that spin–orbit coupling makes to the gap is from HSE06 made self-consistent with it.", "Coordinates of k are in the reciprocal axes of the conventional cell."], "values": {"band_gap_eV": 3.04, "gap_type": "indirect, but nearly direct", "valence_top_at": "near k = (0, 0.25, 1)", "conduction_bottom_at": "zone-boundary point k = (0.5, 0, 0.5)", "least_direct_gap_eV": 3.07, "least_direct_gap_at": "near k = (0, 0.25, 1)", "band_gap_with_spin_orbit_eV": 2.54, "gap_type_with_spin_orbit": "indirect", "least_direct_gap_with_spin_orbit_eV": 2.68}, "structure": {"cell": {"a": 4.344, "b": 6.328, "c": 13.8}, "sites": [["Cs", "4i", 0, 0, 0.2759], ["K", "2b", 0, 0.5, 0.5], ["Np", "2d", 0.5, 0, 0.5], ["O", "2c", 0.5, 0.5, 0], ["O", "8l", 0, 0.2831, 0.1003]], "relaxed_in": "r²SCAN", "starting_structure": "a calculated one from the Alexandria database"}, "ground_state": {"method": "r²SCAN", "program": "dft", "energy_above_hull_meV_per_atom": 29, "band_gap_eV": 1.29, "band_gap_with_spin_orbit_eV": 0.9, "magnetic_order": "none"}, "run_times": {"this_property": ["HSE06 single point with band energies, 2 runs (9 atoms): 40 s (32 k-points, bands at 2 k-points) and 63 s (72 k-points, bands at 4 k-points) on 16 vCPUs (AMD EPYC).", "HSE06+SOC single point with band energies (9 atoms, 32 k-points, bands at 2 k-points): 2.0 min on 16 vCPUs (AMD EPYC).", "Together these used 60 vCPU-minutes."]}}